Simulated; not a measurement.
{"series": "The cleavage of fcc crystals on (1 1 1)", "what_changes": "the crystal", "about": "These values are gathered from the members' own records, and the series may have further members that aren't given here. A pair of members is compared in the methods that have both. The methods disagree on it if two put it in opposite orders, each by more than any stated margin, and it's otherwise too close to tell if one is within that margin. Signs are counted likewise. A percentage is null where the mean size is within the margin. Agreement between methods doesn't show that they're right.", "quantities": [{"quantity": "the lowest relaxed work of separation, in J/m²", "methods_and_checks": [{"for": ["Al", "Cu", "Ru", "Rh", "Ag", "Ir", "Pt", "Au", "Pb"], "about": "The work of separation is the energy to part the crystal at a cut, per unit area, and so is the sum of the two new faces' energies. The rigid one moves the two sides apart with no atom relaxed, and the traction is its slope with the opening. r²SCAN relaxed a member in VASP 6.6.1 (a patched build), and any other functional is a single point on its structures, strained to its own lattice but for HSE06 and r²SCAN+rVV10. The main method missed its check against published measurements, most of them taken from abstracts or at second hand: Griffith's toughness was off by 64% (1.3 MPa√m) at the median of 12 measured planes of metallic crystals, and too low in 9, as plastic flow adds to the real one, and the order was right in 60% of the pairs whose measurements differ by over 30%. The plane of lowest toughness was one that is seen to cleave most readily in 36 of 47 crystals."}, {"for": ["Co"], "about": "The work of separation is the energy to part the crystal at a cut, per unit area, and so is the sum of the two new faces' energies. The rigid one moves the two sides apart with no atom relaxed, and the traction is its slope with the opening. PBEsol relaxed a member in VASP 6.6.1 (a patched build), and any other functional is a single point on its structures, strained to its own lattice but for HSE06 and r²SCAN+rVV10. The main method missed its check against published measurements, most of them taken from abstracts or at second hand: Griffith's toughness was off by 64% (1.3 MPa√m) at the median of 12 measured planes of metallic crystals, and too low in 9, as plastic flow adds to the real one, and the order was right in 60% of the pairs whose measurements differ by over 30%. The plane of lowest toughness was one that is seen to cleave most readily in 36 of 47 crystals."}], "members": [{"member": "Al", "r2SCAN": 1.884, "PBEsol": 1.945, "RPBE": 1.505, "r2SCAN+rVV10": 2.2}, {"member": "Co", "PBEsol": 4.92, "r2SCAN": 4.85, "RPBE": 3.7, "r2SCAN+rVV10": 5.52}, {"member": "Cu", "r2SCAN": 3.14, "PBEsol": 3.29, "RPBE": 2.23, "r2SCAN+rVV10": 3.72}, {"member": "Ru", "r2SCAN": 5.13, "PBEsol": 5.54, "RPBE": 4.33, "r2SCAN+rVV10": 5.92}, {"member": "Rh", "r2SCAN": 4.54, "PBEsol": 4.9, "RPBE": 3.65, "r2SCAN+rVV10": 5.31}, {"member": "Ag", "r2SCAN": 1.838, "PBEsol": 2.03, "RPBE": 1.112, "r2SCAN+rVV10": 2.36}, {"member": "Ir", "r2SCAN": 5.05, "PBEsol": 5.34, "RPBE": 4.16, "r2SCAN+rVV10": 5.9}, {"member": "Pt", "note": "r²SCAN gives the unstrained Pt moments of up to 0.41 μB, which lower it by 3 meV an atom. It isn't a ferromagnet, so that was taken as the functional's error, and its own atoms were given no moments.", "r2SCAN": 3.36, "PBEsol": 3.68, "RPBE": 2.55, "r2SCAN+rVV10": 4.17}, {"member": "Au", "r2SCAN": 1.752, "PBEsol": 1.98, "RPBE": 1.045, "r2SCAN+rVV10": 2.4}, {"member": "Pb", "r2SCAN": 0.588, "PBEsol": 0.741, "RPBE": 0.365, "r2SCAN+rVV10": 0.9}], "agreement": {"margin": 0.03, "all methods": {"on_each_member's_sign": {"agree": 10, "disagree": 0}, "on_each_pair's_order": {"agree": 40, "disagree": 3, "too_close_to_tell": 2}}, "PBEsol against r2SCAN": {"on_each_member's_sign": {"agree": 10, "disagree": 0}, "on_each_pair's_order": {"agree": 42, "disagree": 2, "too_close_to_tell": 1}, "mean_difference": 0.223, "mean_absolute_difference_as_percent_of_the_mean_size": 7.0, "mean_absolute_difference_in_changes_between_members_as_percent_of_their_mean_size": 7.4}, "RPBE against r2SCAN": {"on_each_member's_sign": {"agree": 10, "disagree": 0}, "on_each_pair's_order": {"agree": 45, "disagree": 0}, "mean_difference": -0.748, "mean_absolute_difference_as_percent_of_the_mean_size": 23.3, "mean_absolute_difference_in_changes_between_members_as_percent_of_their_mean_size": 15.5}, "r2SCAN+rVV10 against r2SCAN": {"on_each_member's_sign": {"agree": 10, "disagree": 0}, "on_each_pair's_order": {"agree": 41, "disagree": 3, "too_close_to_tell": 1}, "mean_difference": 0.627, "mean_absolute_difference_as_percent_of_the_mean_size": 19.5, "mean_absolute_difference_in_changes_between_members_as_percent_of_their_mean_size": 11.7}}}, {"quantity": "the rigid work of separation, in J/m²", "methods_and_checks": [{"for": ["Al", "Cu", "Ru", "Rh", "Ag", "Ir", "Pt", "Au", "Pb"], "about": "The work of separation is the energy to part the crystal at a cut, per unit area, and so is the sum of the two new faces' energies. The rigid one moves the two sides apart with no atom relaxed, and the traction is its slope with the opening. r²SCAN relaxed a member in VASP 6.6.1 (a patched build), and any other functional is a single point on its structures, strained to its own lattice but for HSE06 and r²SCAN+rVV10. The main method missed its check against published measurements, most of them taken from abstracts or at second hand: Griffith's toughness was off by 64% (1.3 MPa√m) at the median of 12 measured planes of metallic crystals, and too low in 9, as plastic flow adds to the real one, and the order was right in 60% of the pairs whose measurements differ by over 30%. The plane of lowest toughness was one that is seen to cleave most readily in 36 of 47 crystals."}, {"for": ["Co"], "about": "The work of separation is the energy to part the crystal at a cut, per unit area, and so is the sum of the two new faces' energies. The rigid one moves the two sides apart with no atom relaxed, and the traction is its slope with the opening. PBEsol relaxed a member in VASP 6.6.1 (a patched build), and any other functional is a single point on its structures, strained to its own lattice but for HSE06 and r²SCAN+rVV10. The main method missed its check against published measurements, most of them taken from abstracts or at second hand: Griffith's toughness was off by 64% (1.3 MPa√m) at the median of 12 measured planes of metallic crystals, and too low in 9, as plastic flow adds to the real one, and the order was right in 60% of the pairs whose measurements differ by over 30%. The plane of lowest toughness was one that is seen to cleave most readily in 36 of 47 crystals."}], "members": [{"member": "Al", "r2SCAN": 1.888, "PBEsol": 1.948, "RPBE": 1.508, "r2SCAN+rVV10": 2.2}, {"member": "Co", "PBEsol": 5.02, "r2SCAN": 4.96, "RPBE": 3.8, "r2SCAN+rVV10": 5.64}, {"member": "Cu", "r2SCAN": 3.15, "PBEsol": 3.29, "RPBE": 2.23, "r2SCAN+rVV10": 3.74}, {"member": "Ru", "r2SCAN": 5.35, "PBEsol": 5.75, "RPBE": 4.53, "r2SCAN+rVV10": 6.17}, {"member": "Rh", "r2SCAN": 4.59, "PBEsol": 4.95, "RPBE": 3.69, "r2SCAN+rVV10": 5.38}, {"member": "Ag", "r2SCAN": 1.841, "PBEsol": 2.03, "RPBE": 1.114, "r2SCAN+rVV10": 2.37}, {"member": "Ir", "r2SCAN": 5.13, "PBEsol": 5.42, "RPBE": 4.22, "r2SCAN+rVV10": 6.0}, {"member": "Pt", "note": "r²SCAN gives the unstrained Pt moments of up to 0.41 μB, which lower it by 3 meV an atom. It isn't a ferromagnet, so that was taken as the functional's error, and its own atoms were given no moments.", "r2SCAN": 3.37, "PBEsol": 3.68, "RPBE": 2.56, "r2SCAN+rVV10": 4.18}, {"member": "Au", "r2SCAN": 1.76, "PBEsol": 1.985, "RPBE": 1.053, "r2SCAN+rVV10": 2.41}, {"member": "Pb", "r2SCAN": 0.662, "PBEsol": 0.782, "RPBE": 0.42, "r2SCAN+rVV10": 0.975}], "agreement": {"margin": 0.03, "all methods": {"on_each_member's_sign": {"agree": 10, "disagree": 0}, "on_each_pair's_order": {"agree": 42, "disagree": 3}}, "PBEsol against r2SCAN": {"on_each_member's_sign": {"agree": 10, "disagree": 0}, "on_each_pair's_order": {"agree": 43, "disagree": 2}, "mean_difference": 0.215, "mean_absolute_difference_as_percent_of_the_mean_size": 6.6, "mean_absolute_difference_in_changes_between_members_as_percent_of_their_mean_size": 7.4}, "RPBE against r2SCAN": {"on_each_member's_sign": {"agree": 10, "disagree": 0}, "on_each_pair's_order": {"agree": 45, "disagree": 0}, "mean_difference": -0.758, "mean_absolute_difference_as_percent_of_the_mean_size": 23.2, "mean_absolute_difference_in_changes_between_members_as_percent_of_their_mean_size": 15.1}, "r2SCAN+rVV10 against r2SCAN": {"on_each_member's_sign": {"agree": 10, "disagree": 0}, "on_each_pair's_order": {"agree": 42, "disagree": 3}, "mean_difference": 0.636, "mean_absolute_difference_as_percent_of_the_mean_size": 19.5, "mean_absolute_difference_in_changes_between_members_as_percent_of_their_mean_size": 11.8}}}, {"quantity": "the peak of the rigid traction, in GPa", "methods_and_checks": [{"for": ["Al", "Cu", "Ru", "Rh", "Ag", "Ir", "Pt", "Au", "Pb"], "about": "The work of separation is the energy to part the crystal at a cut, per unit area, and so is the sum of the two new faces' energies. The rigid one moves the two sides apart with no atom relaxed, and the traction is its slope with the opening. r²SCAN relaxed a member in VASP 6.6.1 (a patched build), and any other functional is a single point on its structures, strained to its own lattice but for HSE06 and r²SCAN+rVV10. The main method missed its check against published measurements, most of them taken from abstracts or at second hand: Griffith's toughness was off by 64% (1.3 MPa√m) at the median of 12 measured planes of metallic crystals, and too low in 9, as plastic flow adds to the real one, and the order was right in 60% of the pairs whose measurements differ by over 30%. The plane of lowest toughness was one that is seen to cleave most readily in 36 of 47 crystals."}, {"for": ["Co"], "about": "The work of separation is the energy to part the crystal at a cut, per unit area, and so is the sum of the two new faces' energies. The rigid one moves the two sides apart with no atom relaxed, and the traction is its slope with the opening. PBEsol relaxed a member in VASP 6.6.1 (a patched build), and any other functional is a single point on its structures, strained to its own lattice but for HSE06 and r²SCAN+rVV10. The main method missed its check against published measurements, most of them taken from abstracts or at second hand: Griffith's toughness was off by 64% (1.3 MPa√m) at the median of 12 measured planes of metallic crystals, and too low in 9, as plastic flow adds to the real one, and the order was right in 60% of the pairs whose measurements differ by over 30%. The plane of lowest toughness was one that is seen to cleave most readily in 36 of 47 crystals."}], "members": [{"member": "Al", "r2SCAN": 13.7, "PBEsol": 12.3, "RPBE": 10.9, "r2SCAN+rVV10": 14.1}, {"member": "Co", "PBEsol": 35.9, "r2SCAN": 38.5, "RPBE": 28.6, "r2SCAN+rVV10": 40.4}, {"member": "Cu", "r2SCAN": 22.4, "PBEsol": 23.7, "RPBE": 17.4, "r2SCAN+rVV10": 24.1}, {"member": "Ru", "r2SCAN": 38.6, "PBEsol": 41.4, "RPBE": 34.0, "r2SCAN+rVV10": 41.0}, {"member": "Rh", "r2SCAN": 34.6, "PBEsol": 37.8, "RPBE": 29.8, "r2SCAN+rVV10": 37.1}, {"member": "Ag", "r2SCAN": 12.0, "PBEsol": 14.2, "RPBE": 8.53, "r2SCAN+rVV10": 13.8}, {"member": "Ir", "r2SCAN": 42.8, "PBEsol": 45.1, "RPBE": 37.6, "r2SCAN+rVV10": 45.4}, {"member": "Pt", "note": "r²SCAN gives the unstrained Pt moments of up to 0.41 μB, which lower it by 3 meV an atom. It isn't a ferromagnet, so that was taken as the functional's error, and its own atoms were given no moments.", "r2SCAN": 26.7, "PBEsol": 30.0, "RPBE": 23.0, "r2SCAN+rVV10": 29.2}, {"member": "Au", "r2SCAN": 12.9, "PBEsol": 15.5, "RPBE": 9.6, "r2SCAN+rVV10": 15.1}, {"member": "Pb", "r2SCAN": 3.95, "PBEsol": 5.01, "RPBE": 3.21, "r2SCAN+rVV10": 4.83}], "agreement": {"margin": 0.3, "all methods": {"on_each_member's_sign": {"agree": 10, "disagree": 0}, "on_each_pair's_order": {"agree": 41, "disagree": 3, "too_close_to_tell": 1}}, "PBEsol against r2SCAN": {"on_each_member's_sign": {"agree": 10, "disagree": 0}, "on_each_pair's_order": {"agree": 41, "disagree": 3, "too_close_to_tell": 1}, "mean_difference": 1.48, "mean_absolute_difference_as_percent_of_the_mean_size": 9.2, "mean_absolute_difference_in_changes_between_members_as_percent_of_their_mean_size": 13.4}, "RPBE against r2SCAN": {"on_each_member's_sign": {"agree": 10, "disagree": 0}, "on_each_pair's_order": {"agree": 43, "disagree": 1, "too_close_to_tell": 1}, "mean_difference": -4.35, "mean_absolute_difference_as_percent_of_the_mean_size": 17.7, "mean_absolute_difference_in_changes_between_members_as_percent_of_their_mean_size": 15.4}, "r2SCAN+rVV10 against r2SCAN": {"on_each_member's_sign": {"agree": 10, "disagree": 0}, "on_each_pair's_order": {"agree": 42, "disagree": 1, "too_close_to_tell": 2}, "mean_difference": 1.89, "mean_absolute_difference_as_percent_of_the_mean_size": 7.7, "mean_absolute_difference_in_changes_between_members_as_percent_of_their_mean_size": 5.1}}}, {"quantity": "Griffith's toughness at its least, in MPa√m", "methods_and_checks": [{"for": ["Al", "Cu", "Ru", "Rh", "Ag", "Ir", "Pt", "Au", "Pb"], "about": "The work of separation is the energy to part the crystal at a cut, per unit area, and so is the sum of the two new faces' energies. The rigid one moves the two sides apart with no atom relaxed, and the traction is its slope with the opening. r²SCAN relaxed a member in VASP 6.6.1 (a patched build), and any other functional is a single point on its structures, strained to its own lattice but for HSE06 and r²SCAN+rVV10. The main method missed its check against published measurements, most of them taken from abstracts or at second hand: Griffith's toughness was off by 64% (1.3 MPa√m) at the median of 12 measured planes of metallic crystals, and too low in 9, as plastic flow adds to the real one, and the order was right in 60% of the pairs whose measurements differ by over 30%. The plane of lowest toughness was one that is seen to cleave most readily in 36 of 47 crystals."}, {"for": ["Co"], "about": "The work of separation is the energy to part the crystal at a cut, per unit area, and so is the sum of the two new faces' energies. The rigid one moves the two sides apart with no atom relaxed, and the traction is its slope with the opening. PBEsol relaxed a member in VASP 6.6.1 (a patched build), and any other functional is a single point on its structures, strained to its own lattice but for HSE06 and r²SCAN+rVV10. The main method missed its check against published measurements, most of them taken from abstracts or at second hand: Griffith's toughness was off by 64% (1.3 MPa√m) at the median of 12 measured planes of metallic crystals, and too low in 9, as plastic flow adds to the real one, and the order was right in 60% of the pairs whose measurements differ by over 30%. The plane of lowest toughness was one that is seen to cleave most readily in 36 of 47 crystals."}], "members": [{"member": "Al", "r2SCAN": 0.487}, {"member": "Co", "PBEsol": 1.31}, {"member": "Cu", "r2SCAN": 0.75}, {"member": "Ru", "r2SCAN": 1.65}, {"member": "Rh", "r2SCAN": 1.43}, {"member": "Ag", "r2SCAN": 0.403}, {"member": "Ir", "r2SCAN": 1.8}, {"member": "Pt", "note": "r²SCAN gives the unstrained Pt moments of up to 0.41 μB, which lower it by 3 meV an atom. It isn't a ferromagnet, so that was taken as the functional's error, and its own atoms were given no moments.", "r2SCAN": 0.74}, {"member": "Au", "r2SCAN": 0.328}, {"member": "Pb", "r2SCAN": 0.146}]}]}